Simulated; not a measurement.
{"formula": "MnBr2·2H2O", "space_group": "C2/m", "property": "band gap", "method": {"name": "HSE06, without phonons or spin–orbit coupling", "program": "dft", "known_error": "We have no test on such salts of divalent manganese, and in our tests on ten ionic halides without moments, to which it gave 4 to 6 eV, HSE06 was 1.1 to 2.6 eV narrower than the measured band gap."}, "notes": ["Whether the gap is direct is judged in the zone of the magnetic cell, which is 4 times as large as the crystal's primitive cell and folds its bands.", "Excitations within a partly filled d shell can absorb light far below this gap.", "The remaining notes are on the crystal's structure and ground state.", "r²SCAN+U+rVV10 can choose the wrong magnetic order, or give one to a crystal that really has none."], "structure": {"cell": {"a": 7.644, "b": 8.841, "c": 3.861, "beta": 97.43}, "sites": [["Mn", "2a", 0, 0, 0], ["O", "4g", 0, 0.2399, 0], ["H", "8j", 0.0784, 0.3053, 0.1524], ["Br", "4i", 0.2505, 0, 0.5514]], "relaxed_in": "r²SCAN+U+rVV10 (U = 1.7 eV on Mn)", "starting_structure": "a calculated one from the Materials Project"}, "values": {"band_gap_eV": 4.83, "gap_type": "indirect", "least_direct_gap_eV": 5.0, "sizes_of_the_largest_moments_within_atomic_spheres_μB": {"Mn": 4.21}}, "ground_state": {"method": "r²SCAN+U+rVV10", "program": "dft", "energy_above_hull_meV_per_atom": 0, "band_gap_eV": 4.13, "magnetic_order": "antiferromagnetic"}, "run_times": {"this_property": ["HSE06 single point with band energies (36 atoms, 16 k-points, bands at 6 k-points, spin-polarised): 66 s on 16 vCPUs (AMD EPYC)."]}}